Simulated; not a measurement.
{"formula": "Zr6AgC4", "space_group": "Cmcm", "property": "electric field gradients and quadrupole couplings", "method": {"name": "r²SCAN", "program": "dft", "known_error": "In our tests on 74 crystals, 83 quadrupole couplings of various elements lay typically 10% from the measured ones, and within 25% four times in five, though small ones can be far off."}, "notes": ["The gradients are for atoms at rest. Vzz is the tensor's principal value of largest size. A coupling is the size of eQVzz/h, for the isotope's tabulated quadrupole moment Q (Stone, IAEA, INDC(NDS)-0833, 2021). A site's number counts its element's sites in the structure's order."], "caution": "Some of these results are doubtful; see the notes after them.", "values": {"sites": {"Zr1": {"Vzz_1e21_V_per_m2": -2.97, "asymmetry": 0.56, "Vzz_axis": "at 17° to its shortest bond (to C)", "isotope": "91Zr", "quadrupole_coupling_size_MHz": 12.6, "highest_NQR_line_MHz": 3.59}, "Zr2": {"Vzz_1e21_V_per_m2": -11.2, "asymmetry": 0.18, "Vzz_axis": "along c", "isotope": "91Zr", "quadrupole_coupling_size_MHz": 47.5, "highest_NQR_line_MHz": 14.1}, "Zr3": {"Vzz_1e21_V_per_m2": 4.76, "asymmetry": 0.07, "Vzz_axis": "towards a neighbouring C", "isotope": "91Zr", "quadrupole_coupling_size_MHz": 20.3, "highest_NQR_line_MHz": 6.07}, "Zr4": {"Vzz_1e21_V_per_m2": 1.72, "asymmetry": 0.62, "Vzz_axis": "at 52° to its shortest bond (to C)", "isotope": "91Zr", "quadrupole_coupling_size_MHz": 7.3, "highest_NQR_line_MHz": 2.06}, "Ag": {"Vzz_1e21_V_per_m2": -9.25, "asymmetry": 0.85}, "C1": {"Vzz_1e21_V_per_m2": -0.34, "asymmetry": 0.65}, "C2": {"Vzz_1e21_V_per_m2": -0.81, "asymmetry": 0.55}}}, "structure": {"cell": {"a": 3.38, "b": 11.279, "c": 17.851}, "sites": [["Zr", "4a", 0, 0, 0], ["Zr", "4c", 0, 0.1464, 0.25], ["Zr", "8f", 0, 0.2754, 0.5769], ["Zr", "8f", 0, 0.463, 0.1483], ["Ag", "4c", 0, 0.839, 0.25], ["C", "8f", 0, 0.0892, 0.1217], ["C", "8f", 0, 0.3609, 0.0392]], "relaxed_in": "r²SCAN", "starting_structure": "a calculated one from the Alexandria database"}, "ground_state": {"method": "r²SCAN", "program": "dft", "energy_above_hull_meV_per_atom": 32, "magnetic_order": "none"}, "notes_on_the_results": {"notes": ["At Ag, C1 and C2, a coarser mesh of k-points may change the gradient by up to a quarter, or by 0.04 × 10²¹ V/m² where it is small.", "Where the asymmetry is near 1, Vzz's sign and axis say little."]}, "run_times": {"this_property": ["r²SCAN single point with electric field gradients, 2 runs (22 atoms): 24 s (300 k-points) and 51 s (588 k-points) on 16 vCPUs (Intel Xeon)."]}}